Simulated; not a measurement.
{"formula": "MnNi12Sb3", "space_group": "P4/mmm", "property": "electric field gradients and quadrupole couplings", "method": {"name": "r²SCAN", "program": "our DFT code", "known_error": "In our tests on 74 crystals, none a known magnet or with a U, 83 quadrupole couplings lay typically 10% from the measured ones, but small ones can be far off, and in four salts with nearly degenerate d orbitals Fe's Mössbauer splittings were mostly 1.6 to 3 times too large."}, "notes": ["The gradients are for atoms at rest. Vzz is the tensor's principal value of largest size. A coupling is the size of eQVzz/h, for the isotope's tabulated quadrupole moment Q (Stone, IAEA, INDC(NDS)-0833, 2021). A site's number counts its element's sites in the structure's order.", "Spin–orbit coupling is left out, which can move the gradients at and beside Sb. In our tests it moved some heavy elements' by next to nothing, and Bi's in Bi₂Se₃ by over half.", "The gradients are those of the magnetic state, whose order, uneven filling of the orbitals or slight distortion can give a site a gradient or an asymmetry that the structure's symmetry forbids. Where it makes a site's atoms differ, the largest is given. An NQR line leaves out the hyperfine field of that order, which would split it.", "The remaining notes are on the crystal's structure and ground state.", "r²SCAN can give a metal moments that are too large, or that the real one lacks, and can choose the wrong order."], "caution": "Some of these results are doubtful; see the notes after them.", "values": {"sites": {"Mn": {"Vzz_1e21_V_per_m2": 0.88, "asymmetry": 0.0, "isotope": "55Mn", "quadrupole_coupling_size_MHz": 7.05, "highest_NQR_line_MHz": 2.11}, "Ni1": {"Vzz_1e21_V_per_m2": 1.21, "asymmetry": 0.0, "isotope": "61Ni", "quadrupole_coupling_size_MHz": 4.74, "highest_NQR_line_MHz": 2.37}, "Ni2": {"Vzz_1e21_V_per_m2": -5.43, "asymmetry": 0.0, "isotope": "61Ni", "quadrupole_coupling_size_MHz": 21.3, "highest_NQR_line_MHz": 10.6}, "Ni3": {"Vzz_1e21_V_per_m2": -4.82, "asymmetry": 0.0, "isotope": "61Ni", "quadrupole_coupling_size_MHz": 18.9, "highest_NQR_line_MHz": 9.43}, "Ni4": {"Vzz_1e21_V_per_m2": 1.51, "asymmetry": 0.97, "isotope": "61Ni", "quadrupole_coupling_size_MHz": 5.91, "highest_NQR_line_MHz": 3.39}, "Ni5": {"Vzz_1e21_V_per_m2": -5.56, "asymmetry": 0.09, "isotope": "61Ni", "quadrupole_coupling_size_MHz": 21.8, "highest_NQR_line_MHz": 10.9}, "Sb1": {"Vzz_1e21_V_per_m2": 0.43, "asymmetry": 0.0, "Vzz_axis": "along c", "isotope": "121Sb", "quadrupole_coupling_size_MHz": 5.62, "highest_NQR_line_MHz": 1.69}, "Sb2": {"Vzz_1e21_V_per_m2": 2.29, "asymmetry": 0.0, "Vzz_axis": "along c", "isotope": "121Sb", "quadrupole_coupling_size_MHz": 30.0, "highest_NQR_line_MHz": 9.01}}}, "structure": {"cell": {"a": 3.672, "c": 14.53}, "sites": [["Mn", "1a", 0, 0, 0], ["Ni", "1c", 0.5, 0.5, 0], ["Ni", "1d", 0.5, 0.5, 0.5], ["Ni", "2h", 0.5, 0.5, 0.2484], ["Ni", "4i", 0, 0.5, 0.1176], ["Ni", "4i", 0, 0.5, 0.3731], ["Sb", "1b", 0, 0, 0.5], ["Sb", "2g", 0, 0, 0.2432]], "relaxed_in": "r²SCAN", "starting_structure": "a calculated one from the Alexandria database"}, "ground_state": {"method": "r²SCAN", "program": "our DFT code", "energy_above_hull_meV_per_atom": 28, "magnetic_order": "ferromagnetic", "kind_of_order_is_decided_in_this_method": false}, "notes_on_the_results": {"notes": ["At Sb1, a coarser mesh of k-points changes the gradient by 14%.", "By Löwdin's projections, Sb1's p orbital along the axis of Vzz holds 1.19 electrons, and the two across it 1.20 each on average; Sb2's p orbital along the axis of Vzz holds 1.21 electrons, and the two across it 1.22 each on average. These counts move charge from anions to cations, so they compare only between sites with like neighbours, and to about 0.03 electron. In our tests an imbalance of under 0.2 electron followed the gradient poorly.", "The gradient at Ni1, Ni2, Ni3, Ni4 and Ni5 is less sure than the known error says. In our repeats of gradients over 0.3 × 10²¹ V/m² that passed our other checks, our DFT code's and VASP's sizes differed by over a quarter at 17 of 48 sites of Ni and 12 of 44 of Ir, against 4% of all others.", "At Mn, Ni1, Ni2, Ni3, Ni4 and Ni5, a coarser mesh of k-points may change the gradient by up to a quarter, or by 0.04 × 10²¹ V/m² where it is small.", "Where the asymmetry is near 1, Vzz's sign and axis say little.", "The remaining notes are on the crystal's structure and ground state.", "The magnetic order is undecided, since the lowest states are too close to rank with confidence."]}, "run_times": {"this_property": ["Our DFT code, r²SCAN single point with electric field gradients, 2 runs (16 atoms, spin-polarised): 1.8 min (484 k-points) and 1.8 min (972 k-points) on 16 vCPUs.", "Our DFT code, r²SCAN single point (16 atoms, 1,296 k-points, spin-polarised): 2.0 min on 16 vCPUs (AMD EPYC).", "Together these used 89 vCPU-minutes."]}}